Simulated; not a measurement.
{"formula": "ThC", "space_group": "Fm-3m", "property": "relaxed structure and ground state", "method": {"name": "revPBE", "program": "dft", "in_general": "The crystal is relaxed with density functional theory in a plane-wave PAW code, using revPBE, a GGA functional, with spin. DFT starts from a learned potential's guess (PET-MAD or PET-OMat) where that lies near the starting structure, and from the starting structure too where the guess goes far. A few collinear magnetic orders are tried wherever a moment survives, and the relaxation keeps the starting symmetry unless such an order lowers it. All this is at 0 K, for perfectly ordered crystals, without zero-point energy, spin–orbit coupling, a Hubbard U or long-range dispersion forces."}, "notes": ["Thorium has no stable isotope, so this crystal is radioactive."], "structure": {"cell": {"a": 5.369}, "sites": [["Th", "4a", 0, 0, 0], ["C", "4b", 0.5, 0.5, 0.5]], "relaxed_in": "revPBE", "starting_structure": "a calculated one from the Materials Project", "before_relaxation": {"space_group": "Fm-3m", "cell": {"a": 5.363}, "sites": [["Th", "4a", 0, 0, 0], ["C", "4b", 0.5, 0.5, 0.5]]}}, "values": {"volume_Å3_per_atom": 19.35, "density_g_per_cm3": 10.47, "formation_energy_eV_per_atom": -0.275, "band_gap_eV": 0.0, "magnetic_order": "none"}, "notes_on_the_results": {"notes": ["Relaxed ThC: space group Fm-3m, 2 atoms in the primitive cell, 19.35 Å³ per atom, 10.47 g/cm³", "Neighbours: Th has 6 C at 2.68 Å and 12 Th at 3.80 Å [ThC₆ octahedron]. C has 6 Th at 2.68 Å.", "Formation energy: −0.275 eV per atom, from fcc Th (space group Fm-3m) and graphite (space group P6_3/mmc).", "Magnetism: no moments. No lower state came from starting with parallel spins.", "Band gap (revPBE): none, so it is a metal. The density of states at the Fermi level, averaged over about 0.1 eV, is 0.48 per eV per atom."]}, "run_times": {"this_calculation": ["revPBE single point, 4 runs (2 atoms): from 3 s (6×6×6 k-mesh, spin-polarised) to 3 s (11×11×11 k-mesh, spin-polarised, light settings) on 4 vCPUs, summing to 12 s.", "revPBE relaxation, 2 runs (2 atoms, 4 steps): 4 s (14×14×14 k-mesh) and 4 s (5,488 k-points) on 4 vCPUs.", "revPBE single point with band energies (2 atoms, 11×11×11 k-mesh, bands at 177 k-points): 3 s on 4 vCPUs (AMD EPYC).", "Together these used 92 vCPU-seconds."]}}